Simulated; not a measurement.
{"formula": "LiGaS2", "space_group": "Pna2_1", "property": "Seebeck coefficient against doping and temperature", "of": {"carriers": "holes"}, "method": {"name": "Boltzmann equation at a constant relaxation time, on HSE06's bands with spin–orbit coupling, as our own script fitted them to its levels and r²SCAN's", "program": "The DFT code and BoltzTraP2 26.3.1", "known_error": "In our only tests with gaps over 1 eV in r²SCAN, on three oxides and TiCoSb, whose gaps reach 2.2 eV, it fell short of all 14 measured coefficients, typically by a third."}, "notes": ["BoltzTraP2 interpolated the bands from 101 k-points that symmetry leaves distinct, and misses further points near the edges by about 4 meV.", "Each mass is that of one parabolic band with as many holes and the same conductivity or Seebeck coefficient.", "The values without an axis are for grains of all orientations side by side.", "While one sign of carrier conducts, the coefficient depends on how the relaxation time changes with energy, and not on its length. The second set of values has scattering in proportion to the density of states, which in doped crystals missed measurements by more, nearly always falling short, and sometimes had the wrong sign.", "Doping only moves the Fermi level in the static crystal's bands, which is crude at 10²¹ per cm³. Phonon drag and polarons are left out, and whether the crystal can be so doped or so heated isn't calculated.", "The remaining notes are on the crystal's structure and ground state.", "The gap in r²SCAN is typically 20 to 30% too narrow, by our tests."], "structure": {"cell": {"a": 6.532, "b": 7.87, "c": 6.244}, "sites": [["Li", "4a", 0.0854, 0.1224, 0], ["Ga", "4a", 0.0734, 0.626, 0.0037], ["S", "4a", 0.0663, 0.6163, 0.3699], ["S", "4a", 0.0944, 0.1363, 0.3892]], "relaxed_in": "r²SCAN", "starting_structure": "a measured one from the Crystallography Open Database"}, "values": {"net_doping_per_cm3": [1e+18, 1e+19, 1e+20, 1e+21], "seebeck_coefficient_microvolt_per_K": {"300 K": [518, 324, 159, 68], "600 K": [651, 454, 266, 118], "900 K": [722, 524, 330, 155]}, "seebeck_coefficient_with_scattering_by_density_of_states_microvolt_per_K": {"300 K": [436, 243, 82, 20], "600 K": [550, 354, 169, 43], "900 K": [623, 425, 232, 72]}, "seebeck_coefficient_by_axis_microvolt_per_K": {"a": {"300 K": [498, 303, 134, 57], "600 K": [620, 423, 237, 104], "900 K": [697, 499, 306, 142]}, "b": {"300 K": [541, 346, 175, 73], "600 K": [666, 469, 278, 117], "900 K": [728, 530, 335, 154]}, "c": {"300 K": [559, 365, 202, 75], "600 K": [693, 495, 303, 133], "900 K": [750, 552, 355, 169]}}, "conductivity_over_relaxation_time_1e18_per_ohm_m_s": {"300 K": [0.026, 0.25, 2.3, 17], "600 K": [0.02, 0.2, 1.9, 16], "900 K": [0.016, 0.16, 1.6, 13]}, "conductivity_over_relaxation_time_by_axis_1e18_per_ohm_m_s": {"a": {"300 K": [0.047, 0.46, 3.7, 19], "600 K": [0.03, 0.29, 2.7, 18], "900 K": [0.021, 0.21, 2.0, 15]}, "b": {"300 K": [0.016, 0.16, 1.6, 14], "600 K": [0.015, 0.15, 1.4, 13], "900 K": [0.012, 0.12, 1.2, 10]}, "c": {"300 K": [0.014, 0.14, 1.5, 18], "600 K": [0.016, 0.16, 1.7, 17], "900 K": [0.015, 0.15, 1.5, 15]}}, "fermi_level_below_the_valence_band_top_eV": {"300 K": [-0.09, -0.03, 0.05, 0.2], "600 K": [-0.25, -0.13, 0.0, 0.17], "900 K": [-0.45, -0.27, -0.08, 0.13]}, "conductivity_mass_in_electron_masses": {"300 K": [1.1, 1.1, 1.2, 1.6], "600 K": [1.4, 1.4, 1.5, 1.8], "900 K": [1.7, 1.7, 1.8, 2.1]}, "seebeck_mass_in_electron_masses": {"300 K": [1.2, 1.2, 1.4, 2.3], "600 K": [1.7, 1.7, 1.8, 2.2], "900 K": [2.0, 2.0, 2.0, 2.1]}, "highest_power_factor_over_relaxation_time_1e10_W_per_m_K2_s": {"300 K": 8.0, "600 K": 22, "900 K": 32}, "doping_at_that_power_factor_per_cm3": {"300 K": 1e+21, "600 K": 8e+20, "900 K": 9e+20}, "seebeck_coefficient_at_that_power_factor_microvolt_per_K": {"300 K": 69, "600 K": 131, "900 K": 163}, "with_a_coefficient_of_at_least_100_microvolt_per_K": {"highest_power_factor_over_relaxation_time_1e10_W_per_m_K2_s": {"300 K": 7.4}, "doping_at_that_power_factor_per_cm3": {"300 K": 4e+20}, "seebeck_coefficient_at_that_power_factor_microvolt_per_K": {"300 K": 101}}, "gap_of_these_bands_eV": 4.23}, "ground_state": {"method": "r²SCAN", "program": "dft", "energy_above_hull_meV_per_atom": 0, "magnetic_order": "none"}, "notes_on_the_results": {"notes": ["The bands are r²SCAN's, corrected by a fit to HSE06's own levels at 38 k-points. Near the edges the fit misses a point that is left out of it by about 3 meV, on average.", "The bands have a gap of 4.23 eV, against a gap of 3.64 eV in r²SCAN with spin–orbit coupling.", "Within 0.3 eV of their top, the valence bands have maxima at Γ (one valley), at Γ (one valley, 0.09 eV lower) and at Γ (one valley, 0.22 eV lower).", "The highest power factor is sought among the dopings of 10¹⁷ to 10²¹ per cm³ that give the coefficient the carriers' own sign, and leave the Fermi level within 0.5 eV of the gap. At 300 K its coefficient is under 100 μV/K in size, so the carriers' own conduction of heat would leave a poor thermoelectric."]}, "run_times": {"this_property": ["r²SCAN+SOC single point with band energies, 5 runs (16 atoms, 36 k-points): from 17 s (bands at 8 k-points) to 55 s (bands at 98 k-points) on 16 vCPUs (AMD EPYC), summing to 2.3 min.", "Gaussian-process model of a hybrid's correction to the bands, 3 runs: 2 s each on 4 vCPUs (AMD EPYC), summing to 6 s.", "HSE06+SOC single point with band energies, 3 runs (16 atoms, 3×3×3 k-mesh, light settings): from 96 s (bands at 9 k-points) to 2.0 min (bands at 12 k-points) on 32 vCPUs (AMD EPYC), summing to 5.5 min.", "BoltzTraP2, band interpolation and Boltzmann transport (16 atoms, 24 bands, 101 irreducible k-points): 7 s on 4 vCPUs (AMD EPYC).", "BoltzTraP2, band interpolation and search for valleys (16 atoms, 24 bands, 101 irreducible k-points): 3 s on 4 vCPUs (AMD EPYC).", "Together these used 3.6 vCPU-hours."]}}